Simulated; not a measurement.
{"material": "amorphous Ta₀.₇Ho₀.₃O₂.₂ on GaN", "family": "amorphous insulators on GaN and silicon carbide", "design": {"channel": "GaN", "host": "Ta", "guest": "Ho", "share": 0.3, "nitrogen": 0}, "what": "one periodic stack of amorphous Ta₀.₇Ho₀.₃O₂.₂ and GaN(0001), with two interfaces", "formula": "Ga120Ho9Ta21H18N120O75", "method": "Quenched from the melt with the learned potential PET-MAD, and partly relaxed in r²SCAN (our DFT code) with the channel's inner planes held. The barriers use this stack's line-up, HSE06 edges for the channel, and dielectric-dependent PBE0 edges for the vibrating glass. The channel is two mirrored halves, whose backs are capped with hydrogen and face each other across a gap.", "check_against_measurements": {"summary": "Barriers for holes were compared with 18 photoemission values from three groups, mostly of simple oxides on GaN. A change of insulator within one group's values was 0.63 eV off, against 1.03 eV for predicting no change, but among the metal oxides alone it was hardly better than predicting no change. Barriers for electrons failed the same check (1.6 eV off, no better than no change), and oxynitrides, the interface's own dipole and the other properties are unchecked.", "properties": {"barrier for holes": {"bar": "missed, with an error in a change of 0.63 eV, where 0.5 was allowed and predicting no change gives 1.03", "least_change_taken_as_resolved": "0.65 eV"}}, "failed": {"barrier for electrons": "an error in a change of 1.63 eV, against a bar of 0.50 and 1.60 for predicting no change"}}, "known_limit": "Against 12 measured cases on GaN and SiC, ten of this method's conduction edges were within about 0.8 eV, as often high as low. MgO's was about 3 eV too low, and that of an oxide of Al and Ti 1.5 eV too high. So a change in the barrier for electrons between insulators was no better than predicting none. Where our DFT code holds a lanthanide's 4f shell in the core, it uses pslibrary's PAW files with an added f projector. That projector was set by agreement with VASP, so a repeat in VASP isn't wholly independent.", "caveats": ["The learned potential treated Ho as Y. DFT has Ho with its 4f shell in the core, so the edges leave out any 4f levels.", "By our own rule, a cell is partly crystallised if its cations' strongest Bragg peak is over half a perfect crystal's. Glassy ones have 0.15 to 0.4 of it, and some lie between.", "The hybrid's gaps of these glasses can miss those of real films by about 2 eV either way. Silica's is 9.9 eV against a measured 8.9 (Afanas'ev and Stesmans, 2000), and MgO's barriers on GaN are 2.3 eV for holes and 0.1 for electrons, against a measured 1.2 and 2.8 (Supardan and colleagues, 2019)."], "against_photoemission": "This very pair wasn't compared. In the check's Ta₂O₅ on GaN, the insulator's conduction edge over the channel's valence edge is 0.78 eV above one group's measured value, and the barrier for holes is 0.44 eV above one group's measured value. This design may miss by another amount.", "quench_ps": 13.8, "partly_crystallised": false, "strongest_bragg_peak_of_the_cations": 0.245, "barriers_ev": {"electrons": 1.505, "holes": 1.106}, "r2scan_gap_at_one_k_point_ev": 2.253, "largest_force_left_ev_angstrom": 0.129, "structure_from_learned_potential": {"lattice_angstrom": [[9.567, 5.524, 0.0], [-9.567, 5.524, 0.0], [0.0, 0.0, 46.986]], "sites_fractional": [["Ga", 0.0066, 0.5053, 0.5985], ["Ga", 0.1726, 0.8368, 0.5969], ["Ga", 0.0018, 0.0025, 0.5988], ["Ga", 0.1718, 0.3355, 0.5971], ["Ga", 0.3363, 0.6704, 0.5939], ["Ga", 0.3381, 0.1636, 0.5994], ["Ga", 0.5011, 0.5002, 0.5941], ["Ga", 0.6697, 0.8373, 0.5979], ["Ga", 0.5051, 0.0044, 0.5948], ["Ga", 0.667, 0.3353, 0.5958], ["Ga", 0.8417, 0.6704, 0.5965], ["Ga", 0.8341, 0.1689, 0.5986], ["N", 0.1672, 0.6688, 0.5825], ["N", 0.3368, 0.0015, 0.5825], ["N", 0.1711, 0.1681, 0.5853], ["N", 0.3341, 0.5003, 0.582], ["N", 0.5057, 0.8368, 0.583], ["N", 0.4992, 0.3309, 0.583], ["N", 0.6721, 0.6694, 0.584], ["N", 0.8367, 0.0047, 0.5842], ["N", 0.6725, 0.1717, 0.5825], ["N", 0.8382, 0.5021, 0.5845], ["N", 0.0055, 0.8386, 0.5836], ["N", 0.0029, 0.3354, 0.5851], ["Ga", 0.1659, 0.667, 0.5415], ["Ga", 0.3333, 0.0004, 0.5417], ["Ga", 0.1675, 0.1665, 0.5429], ["Ga", 0.3327, 0.4992, 0.541], ["Ga", 0.5014, 0.8341, 0.5415], ["Ga", 0.4991, 0.3316, 0.5417], ["Ga", 0.6679, 0.6677, 0.542], ["Ga", 0.8342, 0.0011, 0.5425], ["Ga", 0.668, 0.1673, 0.5415], ["Ga", 0.8345, 0.5004, 0.5422], ["Ga", 0.0013, 0.8347, 0.5421], ["Ga", 0.0, 0.3334, 0.5427], ["N", 0.0, 0.5, 0.5283], ["N", 0.1667, 0.8333, 0.5283], ["N", 0.0, 0.0, 0.5283], ["N", 0.1667, 0.3333, 0.5283], ["N", 0.3333, 0.6667, 0.5283], ["N", 0.3333, 0.1667, 0.5283], ["N", 0.5, 0.5, 0.5283], ["N", 0.6667, 0.8333, 0.5283], ["N", 0.5, 0.0, 0.5283], ["N", 0.6667, 0.3333, 0.5283], ["N", 0.8333, 0.6667, 0.5283], ["N", 0.8333, 0.1667, 0.5283], ["Ga", 0.0, 0.5, 0.4866], ["Ga", 0.1667, 0.8333, 0.4866], ["Ga", 0.0, 0.0, 0.4866], ["Ga", 0.1667, 0.3333, 0.4866], ["Ga", 0.3333, 0.6667, 0.4866], ["Ga", 0.3333, 0.1667, 0.4866], ["Ga", 0.5, 0.5, 0.4866], ["Ga", 0.6667, 0.8333, 0.4866], ["Ga", 0.5, 0.0, 0.4866], ["Ga", 0.6667, 0.3333, 0.4866], ["Ga", 0.8333, 0.6667, 0.4866], ["Ga", 0.8333, 0.1667, 0.4866], ["N", 0.1667, 0.6667, 0.473], ["N", 0.3333, 1.0, 0.473], ["N", 0.1667, 0.1667, 0.473], ["N", 0.3333, 0.5, 0.473], ["N", 0.5, 0.8333, 0.473], ["N", 0.5, 0.3333, 0.473], ["N", 0.6667, 0.6667, 0.473], ["N", 0.8333, 1.0, 0.473], ["N", 0.6667, 0.1667, 0.473], ["N", 0.8333, 0.5, 0.473], ["N", 0.0, 0.8333, 0.473], ["N", 1.0, 0.3333, 0.473], ["Ga", 0.1667, 0.6667, 0.4313], ["Ga", 0.3333, 1.0, 0.4313], ["Ga", 0.1667, 0.1667, 0.4313], ["Ga", 0.3333, 0.5, 0.4313], ["Ga", 0.5, 0.8333, 0.4313], ["Ga", 0.5, 0.3333, 0.4313], ["Ga", 0.6667, 0.6667, 0.4313], ["Ga", 0.8333, 1.0, 0.4313], ["Ga", 0.6667, 0.1667, 0.4313], ["Ga", 0.8333, 0.5, 0.4313], ["Ga", 0.0, 0.8333, 0.4313], ["Ga", 1.0, 0.3333, 0.4313], ["N", 0.0, 0.5, 0.4177], ["N", 0.1667, 0.8333, 0.4177], ["N", 0.0, 0.0, 0.4177], ["N", 0.1667, 0.3333, 0.4177], ["N", 0.3333, 0.6667, 0.4177], ["N", 0.3333, 0.1667, 0.4177], ["N", 0.5, 0.5, 0.4177], ["N", 0.6667, 0.8333, 0.4177], ["N", 0.5, 0.0, 0.4177], ["N", 0.6667, 0.3333, 0.4177], ["N", 0.8333, 0.6667, 0.4177], ["N", 0.8333, 0.1667, 0.4177], ["Ga", 0.0, 0.5, 0.376], ["Ga", 0.1667, 0.8333, 0.376], ["Ga", 0.0, 0.0, 0.376], ["Ga", 0.1667, 0.3333, 0.376], ["Ga", 0.3333, 0.6667, 0.376], ["Ga", 0.3333, 0.1667, 0.376], ["Ga", 0.5, 0.5, 0.376], ["Ga", 0.6667, 0.8333, 0.376], ["Ga", 0.5, 0.0, 0.376], ["Ga", 0.6667, 0.3333, 0.376], ["Ga", 0.8333, 0.6667, 0.376], ["Ga", 0.8333, 0.1667, 0.376], ["N", 0.1667, 0.6667, 0.3624], ["N", 0.3333, 1.0, 0.3624], ["N", 0.1667, 0.1667, 0.3624], ["N", 0.3333, 0.5, 0.3624], ["N", 0.5, 0.8333, 0.3624], ["N", 0.5, 0.3333, 0.3624], ["N", 0.6667, 0.6667, 0.3624], ["N", 0.8333, 1.0, 0.3624], ["N", 0.6667, 0.1667, 0.3624], ["N", 0.8333, 0.5, 0.3624], ["N", 0.0, 0.8333, 0.3624], ["N", 1.0, 0.3333, 0.3624], ["H", 0.3333, 1.0, 0.3407], ["H", 0.1667, 0.1667, 0.3407], ["H", 0.3333, 0.5, 0.3407], ["H", 0.5, 0.8333, 0.3407], ["H", 0.6667, 0.6667, 0.3407], ["H", 0.6667, 0.1667, 0.3407], ["H", 0.8333, 0.5, 0.3407], ["H", 0.0, 0.8333, 0.3407], ["H", 1.0, 0.3333, 0.3407], ["Ga", 0.9964, 0.4986, 0.9991], ["Ga", 0.1671, 0.832, 0.9983], ["Ga", 0.9978, 0.0046, 0.9997], ["Ga", 0.1655, 0.3329, 0.0004], ["Ga", 0.3312, 0.6626, 0.003], ["Ga", 0.3298, 0.1679, 0.9992], ["Ga", 0.4961, 0.4971, 0.0003], ["Ga", 0.667, 0.8314, 0.0004], ["Ga", 0.4963, 0.9973, 0.0007], ["Ga", 0.6639, 0.3309, 0.9997], ["Ga", 0.829, 0.6629, 0.001], ["Ga", 0.8306, 0.1664, 0.0008], ["N", 0.1621, 0.6643, 0.0138], ["N", 0.3288, 1.0, 0.0132], ["N", 0.1648, 0.1662, 0.0139], ["N", 0.332, 0.4968, 0.0148], ["N", 0.5009, 0.8326, 0.0141], ["N", 0.4981, 0.3311, 0.0136], ["N", 0.6628, 0.6632, 0.0142], ["N", 0.8305, 0.0006, 0.0143], ["N", 0.6622, 0.1644, 0.0139], ["N", 0.8302, 0.4967, 0.0141], ["N", 0.9987, 0.8342, 0.0117], ["N", 0.9996, 0.3338, 0.0133], ["Ga", 0.1652, 0.6663, 0.0552], ["Ga", 0.3324, 0.0001, 0.0548], ["Ga", 0.1668, 0.1665, 0.0552], ["Ga", 0.3334, 0.4991, 0.0558], ["Ga", 0.501, 0.8339, 0.0555], ["Ga", 0.4999, 0.3328, 0.055], ["Ga", 0.6658, 0.666, 0.0554], ["Ga", 0.8331, 0.0003, 0.0554], ["Ga", 0.666, 0.1666, 0.0552], ["Ga", 0.8329, 0.4991, 0.0552], ["Ga", 0.0003, 0.8337, 0.0544], ["Ga", 0.0004, 0.3339, 0.055], ["N", 0.0, 0.5, 0.0689], ["N", 0.1667, 0.8333, 0.0689], ["N", 0.0, 0.0, 0.0689], ["N", 0.1667, 0.3333, 0.0689], ["N", 0.3333, 0.6667, 0.0689], ["N", 0.3333, 0.1667, 0.0689], ["N", 0.5, 0.5, 0.0689], ["N", 0.6667, 0.8333, 0.0689], ["N", 0.5, 0.0, 0.0689], ["N", 0.6667, 0.3333, 0.0689], ["N", 0.8333, 0.6667, 0.0689], ["N", 0.8333, 0.1667, 0.0689], ["Ga", 0.0, 0.5, 0.1106], ["Ga", 0.1667, 0.8333, 0.1106], ["Ga", 0.0, 0.0, 0.1106], ["Ga", 0.1667, 0.3333, 0.1106], ["Ga", 0.3333, 0.6667, 0.1106], ["Ga", 0.3333, 0.1667, 0.1106], ["Ga", 0.5, 0.5, 0.1106], ["Ga", 0.6667, 0.8333, 0.1106], ["Ga", 0.5, 0.0, 0.1106], ["Ga", 0.6667, 0.3333, 0.1106], ["Ga", 0.8333, 0.6667, 0.1106], ["Ga", 0.8333, 0.1667, 0.1106], ["N", 0.1667, 0.6667, 0.1242], ["N", 0.3333, 1.0, 0.1242], ["N", 0.1667, 0.1667, 0.1242], ["N", 0.3333, 0.5, 0.1242], ["N", 0.5, 0.8333, 0.1242], ["N", 0.5, 0.3333, 0.1242], ["N", 0.6667, 0.6667, 0.1242], ["N", 0.8333, 1.0, 0.1242], ["N", 0.6667, 0.1667, 0.1242], ["N", 0.8333, 0.5, 0.1242], ["N", 0.0, 0.8333, 0.1242], ["N", 1.0, 0.3333, 0.1242], ["Ga", 0.1667, 0.6667, 0.1658], ["Ga", 0.3333, 1.0, 0.1658], ["Ga", 0.1667, 0.1667, 0.1658], ["Ga", 0.3333, 0.5, 0.1658], ["Ga", 0.5, 0.8333, 0.1658], ["Ga", 0.5, 0.3333, 0.1658], ["Ga", 0.6667, 0.6667, 0.1658], ["Ga", 0.8333, 1.0, 0.1658], ["Ga", 0.6667, 0.1667, 0.1658], ["Ga", 0.8333, 0.5, 0.1658], ["Ga", 0.0, 0.8333, 0.1658], ["Ga", 1.0, 0.3333, 0.1658], ["N", 0.0, 0.5, 0.1795], ["N", 0.1667, 0.8333, 0.1795], ["N", 0.0, 0.0, 0.1795], ["N", 0.1667, 0.3333, 0.1795], ["N", 0.3333, 0.6667, 0.1795], ["N", 0.3333, 0.1667, 0.1795], ["N", 0.5, 0.5, 0.1795], ["N", 0.6667, 0.8333, 0.1795], ["N", 0.5, 0.0, 0.1795], ["N", 0.6667, 0.3333, 0.1795], ["N", 0.8333, 0.6667, 0.1795], ["N", 0.8333, 0.1667, 0.1795], ["Ga", 0.0, 0.5, 0.2211], ["Ga", 0.1667, 0.8333, 0.2211], ["Ga", 0.0, 0.0, 0.2211], ["Ga", 0.1667, 0.3333, 0.2211], ["Ga", 0.3333, 0.6667, 0.2211], ["Ga", 0.3333, 0.1667, 0.2211], ["Ga", 0.5, 0.5, 0.2211], ["Ga", 0.6667, 0.8333, 0.2211], ["Ga", 0.5, 0.0, 0.2211], ["Ga", 0.6667, 0.3333, 0.2211], ["Ga", 0.8333, 0.6667, 0.2211], ["Ga", 0.8333, 0.1667, 0.2211], ["N", 0.1667, 0.6667, 0.2347], ["N", 0.3333, 1.0, 0.2347], ["N", 0.1667, 0.1667, 0.2347], ["N", 0.3333, 0.5, 0.2347], ["N", 0.5, 0.8333, 0.2347], ["N", 0.5, 0.3333, 0.2347], ["N", 0.6667, 0.6667, 0.2347], ["N", 0.8333, 1.0, 0.2347], ["N", 0.6667, 0.1667, 0.2347], ["N", 0.8333, 0.5, 0.2347], ["N", 0.0, 0.8333, 0.2347], ["N", 1.0, 0.3333, 0.2347], ["H", 0.3333, 1.0, 0.2564], ["H", 0.1667, 0.1667, 0.2564], ["H", 0.3333, 0.5, 0.2564], ["H", 0.5, 0.8333, 0.2564], ["H", 0.6667, 0.6667, 0.2564], ["H", 0.6667, 0.1667, 0.2564], ["H", 0.8333, 0.5, 0.2564], ["H", 0.0, 0.8333, 0.2564], ["H", 1.0, 0.3333, 0.2564], ["O", 0.9894, 0.9926, 0.6382], ["O", 0.4919, 0.4761, 0.9606], ["O", 0.2833, 0.0318, 0.868], ["Ta", 0.4899, 0.505, 0.6706], ["O", 0.978, 0.6629, 0.8202], ["O", 0.5076, 0.8082, 0.921], ["Ho", 0.9767, 0.8794, 0.8022], ["O", 0.1809, 0.8105, 0.9592], ["O", 0.8012, 0.7169, 0.7724], ["Ta", 0.8487, 0.9208, 0.9361], ["O", 0.9675, 0.3514, 0.8018], ["Ta", 0.8242, 0.81, 0.656], ["O", 0.3813, 0.5861, 0.6796], ["O", 0.4057, 0.9604, 0.9091], ["Ta", 0.3647, 0.6412, 0.8274], ["O", 0.1018, 0.6109, 0.7774], ["O", 0.1615, 0.316, 0.7636], ["O", 0.1745, 0.3473, 0.6385], ["O", 0.6952, 0.5054, 0.7224], ["Ta", 0.6748, 0.2022, 0.6575], ["O", 0.2194, 0.9864, 0.6848], ["O", 0.8086, 0.1776, 0.6381], ["O", 0.6576, 0.3247, 0.9595], ["O", 0.1924, 0.3404, 0.9616], ["O", 0.7998, 0.4347, 0.7637], ["O", 0.8081, 0.6332, 0.9622], ["Ta", 0.2485, 0.7918, 0.7822], ["O", 0.3206, 0.7952, 0.8213], ["Ta", 0.2184, 0.1547, 0.8671], ["O", 0.2549, 0.5981, 0.8609], ["O", 0.9398, 0.8372, 0.9211], ["O", 0.2734, 0.4497, 0.8119], ["O", 0.1013, 0.2856, 0.8622], ["O", 0.4813, 0.4796, 0.6325], ["O", 0.0415, 0.5232, 0.6384], ["O", 0.8027, 0.478, 0.9168], ["Ta", 0.6591, 0.6145, 0.748], ["O", 0.3311, 0.1875, 0.9597], ["Ho", 0.0623, 0.7508, 0.6755], ["Ho", 0.5255, 0.5171, 0.8754], ["O", 0.6774, 0.6453, 0.6765], ["O", 0.5245, 0.0833, 0.6837], ["O", 0.6548, 0.3276, 0.6353], ["O", 0.7053, 0.8279, 0.9624], ["O", 0.3347, 0.6623, 0.9645], ["O", 0.9412, 0.8573, 0.6872], ["O", 0.3499, 0.8394, 0.7489], ["O", 0.2027, 0.1796, 0.9084], ["O", 0.7839, 0.9935, 0.9063], ["O", 0.0906, 0.0643, 0.8365], ["Ta", 0.3543, 0.9778, 0.6613], ["O", 0.8207, 0.1932, 0.9625], ["O", 0.5862, 0.713, 0.7308], ["O", 0.7683, 0.3284, 0.6889], ["Ta", 0.3073, 0.3306, 0.9347], ["O", 0.3298, 0.6553, 0.6322], ["Ho", 0.2751, 0.8333, 0.8707], ["Ta", 0.9123, 0.4781, 0.7964], ["O", 0.2064, 0.6904, 0.912], ["O", 0.5172, 0.0322, 0.6336], ["O", 0.5294, 0.9201, 0.8651], ["O", 0.3709, 0.3172, 0.8556], ["O", 0.6928, 0.8448, 0.6368], ["O", 0.9416, 0.0339, 0.7888], ["O", 0.7913, 0.4158, 0.8273], ["Ta", 0.3435, 0.797, 0.9402], ["O", 0.3975, 0.6744, 0.7851], ["O", 0.9794, 0.4607, 0.8688], ["O", 0.1701, 0.9018, 0.7846], ["O", 0.88, 0.6978, 0.6364], ["O", 0.327, 0.1276, 0.6383], ["Ta", 0.8325, 0.4406, 0.7223], ["O", 0.9926, 0.3432, 0.9155], ["O", 0.0844, 0.2089, 0.7048], ["O", 0.3873, 0.3298, 0.6856], ["Ho", 0.4757, 0.1535, 0.9329], ["O", 0.1992, 0.8414, 0.6356], ["Ta", 0.6601, 0.5127, 0.937], ["Ho", 0.0057, 0.6848, 0.9274], ["O", 0.7332, 0.5722, 0.8631], ["O", 0.4935, 0.3558, 0.9147], ["Ho", 0.4046, 0.7437, 0.7148], ["Ta", 0.0989, 0.3541, 0.7248], ["Ta", 0.8377, 0.3265, 0.9363], ["O", 0.6521, 0.6369, 0.9133], ["O", 0.4946, 0.4767, 0.7685], ["Ta", 0.1943, 0.5136, 0.6543], ["O", 0.0366, 0.7248, 0.8774], ["O", 0.2959, 0.4547, 0.9061], ["O", 0.9838, 0.04, 0.9617], ["O", 0.9642, 0.4878, 0.96], ["Ho", 0.1743, 0.1446, 0.6687], ["Ta", 0.6005, 0.9749, 0.9001], ["Ta", 0.1207, 0.429, 0.8843], ["O", 0.9262, 0.3324, 0.7338], ["Ho", 0.0548, 0.2185, 0.8101], ["O", 0.12, 0.47, 0.6923], ["Ta", 0.3317, 0.4882, 0.7719], ["Ta", 0.8949, 0.5707, 0.856], ["O", 0.4676, 0.9803, 0.9619], ["O", 0.299, 0.8006, 0.6814], ["O", 0.5238, 0.6628, 0.842], ["O", 0.9791, 0.6043, 0.7116], ["O", 0.2826, 0.5345, 0.7358], ["O", 0.6747, 0.1746, 0.9126]]}, "structure_after_r2scan": {"lattice_angstrom": [[9.567, 5.524, 0.0], [-9.567, 5.524, 0.0], [0.0, 0.0, 46.986]], "sites_fractional": [["Ga", 0.0079, 0.5065, 0.5989], ["Ga", 0.1732, 0.8387, 0.5972], ["Ga", 0.0031, 0.005, 0.5989], ["Ga", 0.1723, 0.3378, 0.5979], ["Ga", 0.3366, 0.6717, 0.5946], ["Ga", 0.3379, 0.1656, 0.5994], ["Ga", 0.502, 0.5024, 0.5944], ["Ga", 0.6708, 0.8388, 0.5983], ["Ga", 0.5054, 0.0064, 0.5951], ["Ga", 0.668, 0.337, 0.5961], ["Ga", 0.8432, 0.6729, 0.5969], ["Ga", 0.8344, 0.1703, 0.5989], ["N", 0.1681, 0.6706, 0.5828], ["N", 0.3375, 0.0036, 0.5826], ["N", 0.1719, 0.1709, 0.5853], ["N", 0.3345, 0.5021, 0.5823], ["N", 0.5061, 0.8383, 0.5834], ["N", 0.5003, 0.333, 0.5833], ["N", 0.6734, 0.6712, 0.5841], ["N", 0.8373, 0.0064, 0.5843], ["N", 0.6731, 0.1734, 0.5826], ["N", 0.8395, 0.504, 0.5848], ["N", 0.0066, 0.8407, 0.5836], ["N", 0.0036, 0.3367, 0.5853], ["Ga", 0.1661, 0.6672, 0.5418], ["Ga", 0.3334, 0.0006, 0.5418], ["Ga", 0.1676, 0.1671, 0.5429], ["Ga", 0.3326, 0.4995, 0.5413], ["Ga", 0.5014, 0.8343, 0.5418], ["Ga", 0.4992, 0.3319, 0.5419], ["Ga", 0.6682, 0.6681, 0.5421], ["Ga", 0.8342, 0.0014, 0.5426], ["Ga", 0.6681, 0.1676, 0.5416], ["Ga", 0.8347, 0.5007, 0.5424], ["Ga", 0.0015, 0.8351, 0.5422], ["Ga", 0.0002, 0.3336, 0.5429], ["N", 0.0, 0.5, 0.5283], ["N", 0.1667, 0.8333, 0.5283], ["N", 0.0, 0.0, 0.5283], ["N", 0.1667, 0.3333, 0.5283], ["N", 0.3333, 0.6667, 0.5283], ["N", 0.3333, 0.1667, 0.5283], ["N", 0.5, 0.5, 0.5283], ["N", 0.6667, 0.8333, 0.5283], ["N", 0.5, 0.0, 0.5283], ["N", 0.6667, 0.3333, 0.5283], ["N", 0.8333, 0.6667, 0.5283], ["N", 0.8333, 0.1667, 0.5283], ["Ga", 0.0, 0.5, 0.4866], ["Ga", 0.1667, 0.8333, 0.4866], ["Ga", 0.0, 0.0, 0.4866], ["Ga", 0.1667, 0.3333, 0.4866], ["Ga", 0.3333, 0.6667, 0.4866], ["Ga", 0.3333, 0.1667, 0.4866], ["Ga", 0.5, 0.5, 0.4866], ["Ga", 0.6667, 0.8333, 0.4866], ["Ga", 0.5, 0.0, 0.4866], ["Ga", 0.6667, 0.3333, 0.4866], ["Ga", 0.8333, 0.6667, 0.4866], ["Ga", 0.8333, 0.1667, 0.4866], ["N", 0.1667, 0.6667, 0.473], ["N", 0.3333, 1.0, 0.473], ["N", 0.1667, 0.1667, 0.473], ["N", 0.3333, 0.5, 0.473], ["N", 0.5, 0.8333, 0.473], ["N", 0.5, 0.3333, 0.473], ["N", 0.6667, 0.6667, 0.473], ["N", 0.8333, 1.0, 0.473], ["N", 0.6667, 0.1667, 0.473], ["N", 0.8333, 0.5, 0.473], ["N", 0.0, 0.8333, 0.473], ["N", 1.0, 0.3333, 0.473], ["Ga", 0.1667, 0.6667, 0.4313], ["Ga", 0.3333, 1.0, 0.4313], ["Ga", 0.1667, 0.1667, 0.4313], ["Ga", 0.3333, 0.5, 0.4313], ["Ga", 0.5, 0.8333, 0.4313], ["Ga", 0.5, 0.3333, 0.4313], ["Ga", 0.6667, 0.6667, 0.4313], ["Ga", 0.8333, 1.0, 0.4313], ["Ga", 0.6667, 0.1667, 0.4313], ["Ga", 0.8333, 0.5, 0.4313], ["Ga", 0.0, 0.8333, 0.4313], ["Ga", 1.0, 0.3333, 0.4313], ["N", 0.0, 0.5, 0.4177], ["N", 0.1667, 0.8333, 0.4177], ["N", 0.0, 0.0, 0.4177], ["N", 0.1667, 0.3333, 0.4177], ["N", 0.3333, 0.6667, 0.4177], ["N", 0.3333, 0.1667, 0.4177], ["N", 0.5, 0.5, 0.4177], ["N", 0.6667, 0.8333, 0.4177], ["N", 0.5, 0.0, 0.4177], ["N", 0.6667, 0.3333, 0.4177], ["N", 0.8333, 0.6667, 0.4177], ["N", 0.8333, 0.1667, 0.4177], ["Ga", 0.0, 0.5, 0.376], ["Ga", 0.1667, 0.8333, 0.376], ["Ga", 0.0, 0.0, 0.376], ["Ga", 0.1667, 0.3333, 0.376], ["Ga", 0.3333, 0.6667, 0.376], ["Ga", 0.3333, 0.1667, 0.376], ["Ga", 0.5, 0.5, 0.376], ["Ga", 0.6667, 0.8333, 0.376], ["Ga", 0.5, 0.0, 0.376], ["Ga", 0.6667, 0.3333, 0.376], ["Ga", 0.8333, 0.6667, 0.376], ["Ga", 0.8333, 0.1667, 0.376], ["N", 0.1667, 0.6667, 0.3624], ["N", 0.3333, 1.0, 0.3624], ["N", 0.1667, 0.1667, 0.3624], ["N", 0.3333, 0.5, 0.3624], ["N", 0.5, 0.8333, 0.3624], ["N", 0.5, 0.3333, 0.3624], ["N", 0.6667, 0.6667, 0.3624], ["N", 0.8333, 1.0, 0.3624], ["N", 0.6667, 0.1667, 0.3624], ["N", 0.8333, 0.5, 0.3624], ["N", 0.0, 0.8333, 0.3624], ["N", 1.0, 0.3333, 0.3624], ["H", 0.3333, 1.0, 0.3407], ["H", 0.1667, 0.1667, 0.3407], ["H", 0.3333, 0.5, 0.3407], ["H", 0.5, 0.8333, 0.3407], ["H", 0.6667, 0.6667, 0.3407], ["H", 0.6667, 0.1667, 0.3407], ["H", 0.8333, 0.5, 0.3407], ["H", 0.0, 0.8333, 0.3407], ["H", 1.0, 0.3333, 0.3407], ["Ga", 0.9939, 0.495, 0.9987], ["Ga", 0.1647, 0.829, 0.9982], ["Ga", 0.9968, 0.0032, 0.9996], ["Ga", 0.1643, 0.3308, 0.0004], ["Ga", 0.3301, 0.6609, 0.0028], ["Ga", 0.3285, 0.1651, 0.9987], ["Ga", 0.4949, 0.4946, 0.0], ["Ga", 0.6667, 0.8296, 0.0003], ["Ga", 0.494, 0.9947, 0.0001], ["Ga", 0.6619, 0.3275, 0.9992], ["Ga", 0.8266, 0.6592, 0.0005], ["Ga", 0.8293, 0.1637, 0.0004], ["N", 0.1605, 0.6616, 0.0135], ["N", 0.3272, 0.9973, 0.013], ["N", 0.1644, 0.1645, 0.0138], ["N", 0.3313, 0.4953, 0.0145], ["N", 0.4999, 0.831, 0.0136], ["N", 0.4969, 0.3287, 0.0133], ["N", 0.6615, 0.661, 0.0139], ["N", 0.8297, 0.9987, 0.0142], ["N", 0.6607, 0.1616, 0.0135], ["N", 0.8283, 0.4935, 0.0138], ["N", 0.9966, 0.8314, 0.0113], ["N", 0.9979, 0.3313, 0.0131], ["Ga", 0.1649, 0.6659, 0.055], ["Ga", 0.3322, 1.0, 0.0547], ["Ga", 0.1669, 0.1665, 0.0551], ["Ga", 0.3334, 0.499, 0.0557], ["Ga", 0.5009, 0.8339, 0.0553], ["Ga", 0.4998, 0.3325, 0.0548], ["Ga", 0.6657, 0.6657, 0.0552], ["Ga", 0.833, 0.0001, 0.0553], ["Ga", 0.6657, 0.1663, 0.055], ["Ga", 0.8326, 0.4986, 0.0551], ["Ga", 1.0, 0.8334, 0.0542], ["Ga", 0.0001, 0.3336, 0.0549], ["N", 0.0, 0.5, 0.0689], ["N", 0.1667, 0.8333, 0.0689], ["N", 0.0, 0.0, 0.0689], ["N", 0.1667, 0.3333, 0.0689], ["N", 0.3333, 0.6667, 0.0689], ["N", 0.3333, 0.1667, 0.0689], ["N", 0.5, 0.5, 0.0689], ["N", 0.6667, 0.8333, 0.0689], ["N", 0.5, 0.0, 0.0689], ["N", 0.6667, 0.3333, 0.0689], ["N", 0.8333, 0.6667, 0.0689], ["N", 0.8333, 0.1667, 0.0689], ["Ga", 0.0, 0.5, 0.1106], ["Ga", 0.1667, 0.8333, 0.1106], ["Ga", 0.0, 0.0, 0.1106], ["Ga", 0.1667, 0.3333, 0.1106], ["Ga", 0.3333, 0.6667, 0.1106], ["Ga", 0.3333, 0.1667, 0.1106], ["Ga", 0.5, 0.5, 0.1106], ["Ga", 0.6667, 0.8333, 0.1106], ["Ga", 0.5, 0.0, 0.1106], ["Ga", 0.6667, 0.3333, 0.1106], ["Ga", 0.8333, 0.6667, 0.1106], ["Ga", 0.8333, 0.1667, 0.1106], ["N", 0.1667, 0.6667, 0.1242], ["N", 0.3333, 1.0, 0.1242], ["N", 0.1667, 0.1667, 0.1242], ["N", 0.3333, 0.5, 0.1242], ["N", 0.5, 0.8333, 0.1242], ["N", 0.5, 0.3333, 0.1242], ["N", 0.6667, 0.6667, 0.1242], ["N", 0.8333, 1.0, 0.1242], ["N", 0.6667, 0.1667, 0.1242], ["N", 0.8333, 0.5, 0.1242], ["N", 0.0, 0.8333, 0.1242], ["N", 1.0, 0.3333, 0.1242], ["Ga", 0.1667, 0.6667, 0.1658], ["Ga", 0.3333, 1.0, 0.1658], ["Ga", 0.1667, 0.1667, 0.1658], ["Ga", 0.3333, 0.5, 0.1658], ["Ga", 0.5, 0.8333, 0.1658], ["Ga", 0.5, 0.3333, 0.1658], ["Ga", 0.6667, 0.6667, 0.1658], ["Ga", 0.8333, 1.0, 0.1658], ["Ga", 0.6667, 0.1667, 0.1658], ["Ga", 0.8333, 0.5, 0.1658], ["Ga", 0.0, 0.8333, 0.1658], ["Ga", 1.0, 0.3333, 0.1658], ["N", 0.0, 0.5, 0.1795], ["N", 0.1667, 0.8333, 0.1795], ["N", 0.0, 0.0, 0.1795], ["N", 0.1667, 0.3333, 0.1795], ["N", 0.3333, 0.6667, 0.1795], ["N", 0.3333, 0.1667, 0.1795], ["N", 0.5, 0.5, 0.1795], ["N", 0.6667, 0.8333, 0.1795], ["N", 0.5, 0.0, 0.1795], ["N", 0.6667, 0.3333, 0.1795], ["N", 0.8333, 0.6667, 0.1795], ["N", 0.8333, 0.1667, 0.1795], ["Ga", 0.0, 0.5, 0.2211], ["Ga", 0.1667, 0.8333, 0.2211], ["Ga", 0.0, 0.0, 0.2211], ["Ga", 0.1667, 0.3333, 0.2211], ["Ga", 0.3333, 0.6667, 0.2211], ["Ga", 0.3333, 0.1667, 0.2211], ["Ga", 0.5, 0.5, 0.2211], ["Ga", 0.6667, 0.8333, 0.2211], ["Ga", 0.5, 0.0, 0.2211], ["Ga", 0.6667, 0.3333, 0.2211], ["Ga", 0.8333, 0.6667, 0.2211], ["Ga", 0.8333, 0.1667, 0.2211], ["N", 0.1667, 0.6667, 0.2347], ["N", 0.3333, 1.0, 0.2347], ["N", 0.1667, 0.1667, 0.2347], ["N", 0.3333, 0.5, 0.2347], ["N", 0.5, 0.8333, 0.2347], ["N", 0.5, 0.3333, 0.2347], ["N", 0.6667, 0.6667, 0.2347], ["N", 0.8333, 1.0, 0.2347], ["N", 0.6667, 0.1667, 0.2347], ["N", 0.8333, 0.5, 0.2347], ["N", 0.0, 0.8333, 0.2347], ["N", 1.0, 0.3333, 0.2347], ["H", 0.3333, 1.0, 0.2564], ["H", 0.1667, 0.1667, 0.2564], ["H", 0.3333, 0.5, 0.2564], ["H", 0.5, 0.8333, 0.2564], ["H", 0.6667, 0.6667, 0.2564], ["H", 0.6667, 0.1667, 0.2564], ["H", 0.8333, 0.5, 0.2564], ["H", 0.0, 0.8333, 0.2564], ["H", 1.0, 0.3333, 0.2564], ["O", 0.9932, 0.9996, 0.6383], ["O", 0.4879, 0.4692, 0.9604], ["O", 0.2674, 0.0265, 0.8705], ["Ta", 0.4958, 0.5106, 0.6709], ["O", 0.9719, 0.6681, 0.8208], ["O", 0.5044, 0.8044, 0.9211], ["Ho", 0.988, 0.9013, 0.7998], ["O", 0.1737, 0.8036, 0.9588], ["O", 0.8135, 0.7457, 0.7705], ["Ta", 0.8475, 0.9221, 0.9361], ["O", 0.9754, 0.3553, 0.7998], ["Ta", 0.8284, 0.8166, 0.6562], ["O", 0.3883, 0.5918, 0.6804], ["O", 0.4021, 0.9513, 0.907], ["Ta", 0.4001, 0.6909, 0.8328], ["O", 0.1156, 0.6241, 0.7796], ["O", 0.1862, 0.3509, 0.7657], ["O", 0.1756, 0.3508, 0.6393], ["O", 0.6928, 0.5124, 0.724], ["Ta", 0.6776, 0.2082, 0.658], ["O", 0.2193, 0.9945, 0.6848], ["O", 0.8083, 0.1806, 0.6383], ["O", 0.6512, 0.3126, 0.9588], ["O", 0.1897, 0.337, 0.9617], ["O", 0.8108, 0.4507, 0.7643], ["O", 0.8001, 0.6212, 0.9619], ["Ta", 0.2609, 0.8071, 0.7836], ["O", 0.314, 0.8164, 0.8244], ["Ta", 0.2095, 0.1543, 0.8674], ["O", 0.2703, 0.6103, 0.8629], ["O", 0.9318, 0.8294, 0.923], ["O", 0.2901, 0.4913, 0.8148], ["O", 0.109, 0.2966, 0.862], ["O", 0.483, 0.489, 0.6327], ["O", 0.0432, 0.5226, 0.6385], ["O", 0.797, 0.467, 0.9165], ["Ta", 0.6673, 0.6369, 0.7476], ["O", 0.3281, 0.1797, 0.959], ["Ho", 0.0679, 0.7639, 0.6761], ["Ho", 0.5172, 0.5085, 0.8749], ["O", 0.6851, 0.6489, 0.6762], ["O", 0.5249, 0.0886, 0.6838], ["O", 0.6574, 0.3328, 0.6357], ["O", 0.7046, 0.8269, 0.962], ["O", 0.3317, 0.6611, 0.964], ["O", 0.9438, 0.8683, 0.6875], ["O", 0.3587, 0.8519, 0.7495], ["O", 0.1886, 0.1761, 0.9086], ["O", 0.773, 0.9805, 0.9048], ["O", 0.084, 0.067, 0.8367], ["Ta", 0.3555, 0.9864, 0.6613], ["O", 0.8189, 0.1836, 0.9617], ["O", 0.5941, 0.7326, 0.7292], ["O", 0.7679, 0.3317, 0.6898], ["Ta", 0.3023, 0.3236, 0.9348], ["O", 0.3297, 0.6594, 0.633], ["Ho", 0.2508, 0.8261, 0.8711], ["Ta", 0.9241, 0.4861, 0.7965], ["O", 0.197, 0.6827, 0.912], ["O", 0.5172, 0.0381, 0.6337], ["O", 0.5125, 0.8788, 0.8623], ["O", 0.366, 0.3093, 0.8549], ["O", 0.6945, 0.8488, 0.6371], ["O", 0.9804, 0.0682, 0.7853], ["O", 0.8007, 0.4137, 0.8271], ["Ta", 0.3355, 0.7928, 0.94], ["O", 0.4185, 0.718, 0.7897], ["O", 0.9924, 0.4739, 0.8679], ["O", 0.1769, 0.9127, 0.7844], ["O", 0.8861, 0.7058, 0.6366], ["O", 0.3255, 0.1326, 0.6383], ["Ta", 0.833, 0.4501, 0.7227], ["O", 0.9889, 0.343, 0.9142], ["O", 0.1089, 0.2417, 0.7058], ["O", 0.3928, 0.332, 0.6844], ["Ho", 0.4725, 0.1452, 0.9318], ["O", 0.2004, 0.8465, 0.6357], ["Ta", 0.6528, 0.5018, 0.9363], ["Ho", 0.995, 0.6739, 0.9277], ["O", 0.7185, 0.5471, 0.8637], ["O", 0.4864, 0.3442, 0.9145], ["Ho", 0.4101, 0.7597, 0.7146], ["Ta", 0.1173, 0.3819, 0.727], ["Ta", 0.8326, 0.3167, 0.9357], ["O", 0.6452, 0.6251, 0.9126], ["O", 0.5104, 0.5162, 0.7713], ["Ta", 0.1966, 0.5182, 0.6555], ["O", 0.0219, 0.7214, 0.8792], ["O", 0.299, 0.4534, 0.9064], ["O", 0.9833, 0.0403, 0.9616], ["O", 0.9573, 0.4783, 0.9596], ["Ho", 0.1779, 0.1544, 0.6699], ["Ta", 0.5905, 0.9581, 0.8976], ["Ta", 0.1281, 0.4385, 0.8847], ["O", 0.9411, 0.355, 0.734], ["Ho", 0.0818, 0.2442, 0.8093], ["O", 0.1364, 0.4997, 0.6942], ["Ta", 0.3486, 0.5291, 0.7758], ["Ta", 0.8892, 0.568, 0.8556], ["O", 0.4586, 0.975, 0.9613], ["O", 0.2983, 0.8095, 0.6816], ["O", 0.5434, 0.6656, 0.8434], ["O", 0.9737, 0.6139, 0.7107], ["O", 0.2933, 0.5676, 0.7389], ["O", 0.6683, 0.159, 0.912]]}, "definitions": "The barrier for holes is the channel's valence edge less the insulator's, and that for electrons is the insulator's conduction edge less the channel's. By our own rule, the glass's valence edge passes over one filled level for every 20 anions, which in oxides usually puts it 0.2 to 0.7 eV under the highest, and with nitrogen can put it further. Its conduction edge passes over up to as many empty levels that are spread over fewer than ten atoms.", "run_times": ["r²SCAN and HSE06 on the channel's crystal in our DFT code (4 atoms): 11 s on 16 vCPUs (Intel Xeon).", "melt, quench and vibrations of the glass with PET-MAD, 6 runs (96 atoms): 1,197 to 1,975 s each on 4 vCPUs (AMD EPYC).", "r²SCAN relaxation of the glass in our DFT code, 6 runs (96 atoms): 202 to 640 s each on 16 vCPUs (AMD EPYC, Intel Xeon).", "levels of the glass in our DFT code, once with HSE06 and twice with dielectric-dependent PBE0, 6 runs (96 atoms): 179 to 404 s each on 16 vCPUs (AMD EPYC, Intel Xeon).", "melt and quench of the insulator on the channel with PET-MAD, 10 runs (273 atoms): 1,028 to 1,624 s each on 16 vCPUs (AMD EPYC).", "r²SCAN relaxation of the stack in our DFT code, 10 runs (363 atoms): 304 to 874 s each on 16 vCPUs (AMD EPYC, Intel Xeon)."]}